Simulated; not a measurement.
{"formula": "MgCd2ZnO4", "space_group": "Imma", "property": "point defect", "of": {"defect": "Mg vacancy"}, "method": {"name": "HSE06 supercell at one k-point, with the atoms held where r²SCAN left them after a search in PBEsol, and corrected for its size", "program": "VASP 6.6.1, with our DFT code for the band gap and the permittivities, and pydefect 0.10.1 for the correction", "known_error": "This sort of defect wasn't checked systematically, but donors' levels deeper than 0.1 eV were 0.3 eV from measured ones on average, and anion vacancies' 0.5 eV; it binds localised holes less deeply than our study in r²SCAN, by up to 2 eV in the widest gaps."}, "notes": ["Charges from +4 to −2 were calculated, in a supercell of 96 atoms whose images lie 11.0 Å apart. There, at one mean-value k-point, away from Γ, VASP relaxed 35 defect structures with PBEsol, and then, with r²SCAN, the best at each charge that the defect held. A relaxation stops, often at its first step in the second functional, once it is predicted to gain under 4 meV more in the first or 8 meV in the second, and that gain is counted. One that runs out of steps may have up to 50 meV left. The size correction (after Kumagai and Oba) uses a static permittivity of 17.7 to 18.5 by axis.", "At a charge of 0 or above, the vacancy's holes can bond the anions around it in many ways. So further starting structures brought those anions together, or moved one towards the empty site. The most promising new structures, if any, were also relaxed in r²SCAN, and count where it finds them clearly lower. A still lower one isn't ruled out.", "Only the nearest neighbours are listed, so longer bonds may be left out.", "The remaining notes are on the crystal's structure and ground state.", "The gap of an oxide of Zn, Cd, In or tetravalent Sn in r²SCAN is often half the real one."], "caution": "Some of these results are doubtful; see the notes after them.", "structure": {"cell": {"a": 6.327, "b": 6.345, "c": 8.975}, "sites": [["Mg", "4c", 0.25, 0.25, 0.25], ["Cd", "4a", 0, 0, 0], ["Cd", "4d", 0.25, 0.25, 0.75], ["Zn", "4b", 0, 0, 0.5], ["O", "8h", 0, 0.0206, 0.2577], ["O", "8i", 0.2314, 0.25, 0.4894]], "relaxed_in": "r²SCAN", "starting_structure": "a calculated one from the Alexandria database"}, "values": {"host_band_gap_eV": 1.92, "stable_charges": null, "transition_levels": [{"charges": "+2/-2", "above_valence_band_eV": null, "below_conduction_band_eV": null}]}, "ground_state": {"method": "r²SCAN", "program": "our DFT code", "energy_above_hull_meV_per_atom": 77, "magnetic_order": "none"}, "notes_on_the_results": {"notes": ["VASP then ran HSE06 on four of the defect's structures and on the perfect cell, with the atoms held. Those are the states that were stable in r²SCAN or might become so, and the hybrid hasn't tested any other charge. The valence-band top is the perfect cell's highest level, moved by r²SCAN's step from its k-point to the true top, and the gap of 1.9 eV is HSE06's by our DFT code.", "As the Fermi level rises through the gap, the defect's charge seems to go from +2 to −2. (+2/−2) isn't settled: at a charge of −1, the study in r²SCAN, with self-interaction taken out, traps its hole, and the hybrid binds it less than that study does, and by under 0.6 eV if at all, on a structure from that study. Whatever that state's energy, the charges 0 and −2 cross 0.15 eV above the valence-band top and 1.77 eV below the conduction-band bottom. The charge of +2 may not be stable at all, since the state at a charge of −1 may lie lower.", "Counting from the valence-band top, the study from r²SCAN's energies, in the same gap, has (+2/−1) unsettled at 0.34 eV; (−1/−2) at 0.35 eV. That study's energy at a charge of −1 isn't plain r²SCAN's, whose self-interaction tends to spread a carrier. The trapped hole's energy is taken from its orbital, as calculated in the same structure without that carrier. Not all of that study's levels are settled.", "At a charge of −2, its 6 nearest O (at first 2.15 Å away) move about 0.2 Å outwards. At a charge of +2, one O atom nearby moves 1.8 Å, into the empty site, and then has 2 O at 1.49 Å.", "At a charge of +2, HSE06 leaves a force of 1.3 eV/Å, net of any in the perfect cell, on an atom, so that state might gain up to some tenths of an eV by relaxing. With self-interaction taken out, the study in r²SCAN traps a hole 0.35 eV from the valence-band top, at a charge of −1. Methods can differ by half an eV or more on such a carrier, even on one structure.", "These further numbers aren't settled. A state at a charge of −1 isn't counted, since a carrier is bound less than in r²SCAN with its self-interaction taken out. If it is counted, then by HSE06's own states, at +2, 0, −1 and −2, the metastable (−1/−2) lies 0.21 eV above the valence-band top, and (+2/−2) lies 0.35 eV above the valence-band top. The energy of so spread a hole depends on the cell. At its one k-point, the perfect crystal's highest filled level lies 0.23 eV below the valence-band top, and the hole gains up to 0.12 eV by exchange with itself."]}, "run_times": {"this_property": ["Our DFT code, r²SCAN single point (16 atoms, 4×4×4 k-mesh): 14 s on 4 vCPUs (Intel Xeon Platinum 8488C).", "Our DFT code, HSE06 single point with band energies, 2 runs (16 atoms, 75 k-points): 45 s (bands at 3 k-points) and 59 s (bands at 1 k-point) on 16 vCPUs (AMD EPYC).", "Our DFT code, r²SCAN single point with band energies (16 atoms, 5×5×5 k-mesh, bands at 4 k-points): 6 s on 16 vCPUs (AMD EPYC).", "Our DFT code, r²SCAN DFPT Γ-point phonons, permittivity and Born charges with their ground state (16 atoms, 5×5×5 k-mesh, 7×7×7 k-mesh for the density and further k-points of its own for the field's response): 96 s on 16 vCPUs (AMD EPYC).", "pydefect, finite-size charge corrections, 39 runs: 1 to 4 s each on 4 vCPUs, summing to 68 s.", "Its runs, timed or not, include those on the perfect crystal, and the semilocal search for the defect's structures."]}}